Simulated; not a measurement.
{"formula": "Mg2Ir5GaSi2", "space_group": "P4/mbm", "property": "optical response and colour of a metal", "method": {"name": "r²SCAN", "program": "dft", "known_error": "In our tests on 21 metals, its reflectance near 633 nm missed the measured one by 4 percentage points in the median, but by 19 to 28 in copper, TiN and AuAl₂, and in an earlier test by 38 in VN."}, "notes": ["The spectrum is that of independent particles, without local fields or spin–orbit coupling. The free electrons' damping isn't calculated, but taken as 0.1 eV. The transitions between bands are smeared by 0.1 eV, and their lifetimes, which would smooth peaks and dips, are left out.", "The lowest plasmon is taken as the first energy at which ε₁ rises through zero with an ε₂ under 2, or under 5 if that zero is sharp. The strongest peak of energy loss can lie far higher. Over 8 eV ε₁ often grazes zero, so the plasmon can be many eV wide, and another zero could have counted. Its energy hasn't been tested against measurement."], "structure": {"cell": {"a": 9.436, "c": 3.314}, "sites": [["Mg", "4g", 0.1711, 0.6711, 0], ["Ir", "2c", 0, 0.5, 0.5], ["Ir", "8j", 0.0727, 0.2038, 0.5], ["Ga", "2a", 0, 0, 0], ["Si", "4g", 0.3701, 0.8701, 0]], "relaxed_in": "r²SCAN", "starting_structure": "a calculated one from the Alexandria database"}, "values": {"unscreened_plasma_energy_of_free_electrons_eV": 4.19, "least_unscreened_plasma_energy_over_polarisations_eV": 2.83, "polarisation_of_plasmon_and_onset": "along c", "lowest_plasmon_eV": 20.64, "interband_onset_eV": null, "reflectance_percent": {"450 nm": 47, "550 nm": 55, "633 nm": 56, "650 nm": 56}, "permittivity_at_633_nm": {"ε1": -1.5, "ε2": 14}, "interband_ε2": {"0.5 eV": 87, "0.75 eV": 43, "1 eV": 26, "1.25 eV": 23, "1.5 eV": 19, "2 eV": 14, "3 eV": 10, "5 eV": 7.2}, "plasmonic_quality_−ε1/ε2_at_633_nm": 0.11, "colour_CIELAB": {"L*": 79, "a*": -2, "b*": 8, "C*": 8}, "sunlight_absorbed_by_an_opaque_piece_percent": 42, "daylight_through_a_10_nm_film_percent": 29, "width_of_hyperbolic_range_eV": 0.0, "absorption_of_a_small_sphere_in_water_um2_per_um3": {"400 to 700 nm": 19, "700 to 1350 nm": 6.0}, "mean_interband_ε2_from_800_to_2500_nm": 35}, "ground_state": {"method": "r²SCAN", "program": "dft", "energy_above_hull_meV_per_atom": 38, "magnetic_order": "none"}, "notes_on_the_results": {"notes": ["A reflectance is a flat surface's at normal incidence, and the colour is that of its mirror reflection in daylight. They and ε are means over polarisations. The film is free-standing, and the sunlight is AM1.5G. The sphere is far smaller than the wavelength, and a value for a range is a mean over photon energy.", "The crystal is so anisotropic that the film is calculated from the whole tensor of ε, and not from its mean. The film's value is the daylight that passes through flat grains which are much wider than the wavelength, averaged over all their orientations, for unpolarised light that falls face on. A single crystal 10 nm thick would pass 25 to 33%, depending on its orientation. A film whose grains are far smaller than its thickness would pass 30%, by Bruggeman's effective medium. We haven't tested either model of the grains against a measured film, and grains of a size between them can give a value outside both.", "The free electrons' plasma energy is 4.19 eV (2.8 across c and 6.1 along c). The plasmon is given for light polarised along c, where the crystal conducts best. That polarisation's ε₁ first rises through zero at 3.10 eV, but with an ε₂ of 5.3 that is too damped to count as a plasmon. The lowest zero that is sharp, or has little loss, is the plasmon at 20.64 eV.", "For light polarised along c, the ε₂ of the transitions between bands is already over 1 at 0.3 eV, the lowest energy that is looked at, so no onset is given. A clear window, in which it stays under 1 just above the plasmon, is looked for only where the plasmon lies under 5 eV.", "At 633 nm, by axis, ε is 7.1 + 15i across c and −19 + 11i along c. Depending on the polarisation, it reflects 44% across c and 80% along c, a contrast of 36 points.", "Between 0.5 and 5 eV, a small sphere of it in water absorbs with its most prominent peak at 2.85 eV, where its cross-section for each volume is 32 μm² per μm³ and ε is −2.8 + 5.0i for the polarisation that absorbs most. By 5 eV that cross-section has risen further, to 48. The sphere's plasmon needs ε₁ near −3.5 and a small ε₂.", "From 1.28 eV to 3.09 eV, ε₁ is negative for one polarisation and positive for another, and that is the widest of several such stretches. But to count as hyperbolic it has to be larger in size than ε₂ in both, and no such range is 0.05 eV wide. Within that stretch it comes nearest at 1.88 eV, where ε is 7.0 + 15i across c and −21 + 13i along c."]}, "run_times": {"this_property": ["r²SCAN single point with independent-particle optics (20 atoms, 224 k-points, 112-point k-mesh for the optics, 270 bands, k·p interpolation between the k-points): 5.0 min on 4 vCPUs (Intel Xeon)."]}}